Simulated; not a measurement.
{"formula": "Tl2ReI2Cl4", "space_group": "C2/m", "property": "magnetic ground state among collinear orders", "method": {"name": "r²SCAN+rVV10", "program": "dft", "known_error": "On insulators without a U in our tests, it told rightly whether a magnet has a net moment or is an antiferromagnet in 124 of 135, missed measured ordered moments by 0.4 μB on average, and gave an order to 9 of 22 that really have none. Its competing phases and elements may have used any of our builds. Put on one zero, their energies agreed within 0.13 meV per atom in nine of ten, but about one magnetic run in fifty ended in another state."}, "notes": ["The moments are spins alone, and a site's is that within a sphere whose radius is about 0.4 of its atom's shortest bond. That holds only a third to three quarters of a 4d or 5d ion's spin.", "The values with spin–orbit coupling rest on a further run, with no atom moved and the spins started along c. All the others leave it out.", "Without a U, the gap in r²SCAN+rVV10 of a compound with moments on an open d shell can be several times too narrow.", "With spin–orbit coupling a gap in r²SCAN+rVV10 is usually too narrow, so it needn't be nearer the real one than the gap without.", "The magnetic orders were compared without spin–orbit coupling, which is strong on Re, and can change which is lowest."], "caution": "Some of these results are doubtful; see the notes after them.", "values": {"magnetic_order": "antiferromagnetic", "kind_of_order_is_decided_in_this_method": true, "net_moment_μB_per_formula_unit": 0.0, "site_moments_μB": {"Re": [1.78, -1.78], "Cl": [0.06, -0.06]}, "with_spin_orbit": {"sizes_of_spin_moments_μB": {"Re": 1.73}}, "without_it_on_the_same_k_points": {"sizes_of_spin_moments_μB": {"Re": 1.78}}, "list_of_orders": [{"order": "the ground state's order (spins opposed in none of the Re–Re pairs at 7.07 Å, none at 7.19 Å and all at 7.31 Å)", "energy_meV_per_magnetic_atom": -15.5}, {"order": "spins opposed in all of the Re–Re pairs at 7.07 Å, all at 7.19 Å and half at 7.31 Å", "energy_meV_per_magnetic_atom": -15.3}, {"order": "spins opposed in all of the Re–Re pairs at 7.07 Å, none at 7.19 Å and half at 7.31 Å", "energy_meV_per_magnetic_atom": -12.3}, {"order": "spins opposed in none of the Re–Re pairs at 7.07 Å, all at 7.19 Å and all at 7.31 Å", "energy_meV_per_magnetic_atom": -11.9}, {"order": "parallel spins", "energy_meV_per_magnetic_atom": 0}]}, "structure": {"cell": {"a": 12.802, "b": 7.081, "c": 7.187, "beta": 124.34}, "sites": [["Tl", "4i", 0.25, 0, 0.7942], ["Re", "2a", 0, 0, 0], ["I", "4i", 0.2555, 0, 0.3081], ["Cl", "8j", 0.0221, 0.2347, 0.7917]], "relaxed_in": "r²SCAN+rVV10", "starting_structure": "a calculated one from the Alexandria database"}, "ground_state": {"method": "r²SCAN+rVV10", "program": "dft", "energy_above_hull_meV_per_atom": 16}, "notes_on_the_results": {"notes": ["By their coarse meshes of k-points, the list's energies can be several meV off.", "Spins are parallel out to 7.19 Å, and opposed in all of the Re–Re pairs at 7.30 Å and in all at 7.31 Å. The spins form alternating (100) layers, 5.3 Å apart. With its spins parallel, the net moment is 3.00 μB per formula unit, which counts the spin outside the spheres too.", "This is the lowest state found from seven collinear starts. The list's distances and energies, per Re, are from rougher runs with fewer k-points, on the structure relaxed from parallel spins. With the two compared states relaxed and with the full k-points, this state lies 15.7 meV per Re below parallel spins. The list leaves out further states, from −10.4 up."]}}